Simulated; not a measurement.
{"formula": "Bi3Mn4O12(NO3)", "space_group": "P312", "property": "magnetic ground state among collinear orders", "method": {"name": "r²SCAN+U+rVV10 (U = 1.7 eV on Mn)", "program": "dft", "known_error": "On oxides and halides with a U in our tests, it told rightly whether a magnet has a net moment or is an antiferromagnet in 158 of 184, missed measured ordered moments by 0.3 μB on average, and gave an order to 10 of 11 that really have none. Its competing phases and elements may have used one too. Put on one zero, their energies agreed within 0.13 meV per atom in nine of ten, but about one magnetic run in fifty ended in another state."}, "notes": ["The moments are spins alone, and a site's is that within a sphere whose radius is about 0.4 of its atom's shortest bond.", "A label such as Mn1 counts that element's sites, in the structure's order.", "The values with spin–orbit coupling rest on a further run, with no atom moved and the spins started along c. All the others leave it out.", "In our tests on oxides, the gap in r²SCAN with a U missed measured ones by 0.5 eV on average, and was about as often too wide as too narrow.", "With spin–orbit coupling a gap in r²SCAN+U+rVV10 is usually too narrow, so it needn't be nearer the real one than the gap without."], "caution": "Some of these results are doubtful; see the notes after them.", "structure": {"cell": {"a": 4.961, "c": 13.037}, "sites": [["Bi", "1a", 0, 0, 0], ["Bi", "2g", 0, 0, 0.3565], ["Mn", "2h", "1/3", "2/3", 0.1862], ["Mn", "2i", "2/3", "1/3", 0.1866], ["N", "1d", "1/3", "2/3", 0.5], ["O", "3k", 0.4792, 0.5208, 0.5], ["O", "6l", 0.0008, 0.3634, 0.7297], ["O", "6l", 0.3762, 0.0003, 0.1093]], "relaxed_in": "r²SCAN+U+rVV10 (U = 1.7 eV on Mn)", "starting_structure": "a calculated one from the Open Quantum Materials Database"}, "values": {"magnetic_order": "antiferromagnetic", "kind_of_order_is_decided_in_this_method": true, "net_moment_μB_per_formula_unit": 0.0, "site_moments_μB": {"Mn1": [2.54, -2.54], "Mn2": [2.55, -2.55]}, "with_spin_orbit": {"sizes_of_spin_moments_μB": {"Mn": 2.54}}, "without_it_on_the_same_k_points": {"sizes_of_spin_moments_μB": {"Mn": 2.55}}, "list_of_orders": [{"order": "the ground state's order (spins opposed in 1/3 of the Mn1–Mn2 pairs at 2.86 Å, all of the Mn1–Mn1 pairs at 4.86 Å and none of the Mn2–Mn2 pairs at 8.17 Å)", "energy_meV_per_magnetic_atom": -5.1}, {"order": "spins opposed in 1/3 of the Mn1–Mn2 pairs at 2.86 Å, all of the Mn1–Mn1 pairs at 4.86 Å and all of the Mn2–Mn2 pairs at 8.17 Å", "energy_meV_per_magnetic_atom": -5.1}, {"order": "spins opposed in 2/3 of the Mn1–Mn2 pairs at 2.86 Å, all of the Mn1–Mn1 pairs at 4.86 Å and none of the Mn2–Mn2 pairs at 8.17 Å", "energy_meV_per_magnetic_atom": -3.1}, {"order": "spins opposed in all of the Mn1–Mn2 pairs at 2.86 Å, all of the Mn1–Mn1 pairs at 4.86 Å and none of the Mn2–Mn2 pairs at 8.17 Å", "energy_meV_per_magnetic_atom": -2.4}, {"order": "parallel spins", "energy_meV_per_magnetic_atom": 0}]}, "ground_state": {"method": "r²SCAN+U+rVV10", "program": "dft", "energy_above_hull_meV_per_atom": 0}, "notes_on_the_results": {"notes": ["By their coarse meshes of k-points, the list's energies can be several meV off.", "Spins are opposed in 1/3 of the Mn1–Mn2 pairs at 2.86 Å.", "This is the lowest state found from 19 collinear starts. The list's distances and energies, per Mn, are from rougher runs with fewer k-points, on the structure relaxed from parallel spins. With the two compared states relaxed and with the full k-points, this state lies 5.6 meV per Mn below parallel spins. In rougher runs, whose k-points may differ, another magnetic order lies only 2.8 meV per Mn above the one that is given, and has a gap in r²SCAN+U+rVV10 that is about 0.4 eV wider. The list leaves out further states, from −3.1 up.", "The ground state's band edges weren't searched for again with spin–orbit coupling, so its gap with that may be too wide."]}}